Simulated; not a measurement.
{"formula": "Ga2(TeO3)3·3H2O", "space_group": "R3c", "property": "electric field gradients and quadrupole couplings", "method": {"name": "r²SCAN", "program": "dft", "known_error": "In our tests on 74 crystals, 83 quadrupole couplings of various elements lay typically 10% from the measured ones, and within 25% four times in five, though small ones can be far off."}, "notes": ["The gradients are for atoms at rest. Vzz is the tensor's principal value of largest size. A coupling is the size of eQVzz/h, for the isotope's tabulated quadrupole moment Q (Stone, IAEA, INDC(NDS)-0833, 2021). A site's number counts its element's sites in the structure's order.", "Spin–orbit coupling is left out, which can move the gradients at and beside Te. In our tests it moved some heavy elements' by next to nothing, and Bi's in Bi₂Se₃ by over half.", "Our tests had no ²H. Where water or a CH₃, NH₃ or NH₄ group turns, a measured coupling is an average, and can be far smaller.", "The remaining notes are on the crystal's structure and ground state.", "The gap in r²SCAN is typically 20 to 30% too narrow, by our tests."], "structure": {"cell": {"a": 9.426, "c": 19.971}, "sites": [["Ga", "6a", 0, 0, 0], ["Ga", "6a", 0, 0, 0.2449], ["H", "18b", 0.038, 0.4534, 0.1151], ["H", "18b", 0.1034, 0.1854, 0.393], ["Te", "18b", 0.1488, 0.3882, 0.2865], ["O", "18b", 0.0433, 0.1819, 0.4337], ["O", "18b", 0.0364, 0.1915, 0.7992], ["O", "18b", 0.177, 0.4785, 0.7165], ["O", "18b", 0.1775, 0.4839, 0.8551]], "relaxed_in": "r²SCAN", "starting_structure": "a measured one from the Crystallography Open Database"}, "values": {"sites": {"Ga1": {"Vzz_1e21_V_per_m2": 1.04, "asymmetry": 0.0, "Vzz_axis": "along c", "isotope": "69Ga", "quadrupole_coupling_size_MHz": 4.31, "highest_NQR_line_MHz": 2.16}, "Ga2": {"Vzz_1e21_V_per_m2": 0.58, "asymmetry": 0.0, "Vzz_axis": "along c", "isotope": "69Ga", "quadrupole_coupling_size_MHz": 2.4, "highest_NQR_line_MHz": 1.2}, "H1": {"Vzz_1e21_V_per_m2": 3.19, "asymmetry": 0.14, "isotope": "2H", "quadrupole_coupling_size_MHz": 0.22, "highest_NQR_line_MHz": 0.173}, "H2": {"Vzz_1e21_V_per_m2": 3.4, "asymmetry": 0.16, "isotope": "2H", "quadrupole_coupling_size_MHz": 0.235, "highest_NQR_line_MHz": 0.185}, "Te": {"Vzz_1e21_V_per_m2": -45.7, "asymmetry": 0.17}, "O1": {"Vzz_1e21_V_per_m2": -14.8, "asymmetry": 0.59, "isotope": "17O", "quadrupole_coupling_size_MHz": 9.15, "highest_NQR_line_MHz": 2.59}, "O2": {"Vzz_1e21_V_per_m2": 9.91, "asymmetry": 0.33, "isotope": "17O", "quadrupole_coupling_size_MHz": 6.14, "highest_NQR_line_MHz": 1.8}, "O3": {"Vzz_1e21_V_per_m2": 10.8, "asymmetry": 0.46, "isotope": "17O", "quadrupole_coupling_size_MHz": 6.69, "highest_NQR_line_MHz": 1.93}, "O4": {"Vzz_1e21_V_per_m2": 10.8, "asymmetry": 0.31, "isotope": "17O", "quadrupole_coupling_size_MHz": 6.68, "highest_NQR_line_MHz": 1.97}}}, "ground_state": {"method": "r²SCAN", "program": "dft", "energy_above_hull_meV_per_atom": 15, "magnetic_order": "none"}, "notes_on_the_results": {"notes": ["By Löwdin's projections, Ga1's p orbital along the axis of Vzz holds 0.43 electrons, and the two across it 0.43 each on average; Ga2's p orbital along the axis of Vzz holds 0.45 electrons, and the two across it 0.45 each on average. These counts move charge from anions to cations, so they compare only between sites with like neighbours, and to about 0.03 electron. In our tests an imbalance of under 0.2 electron followed the gradient poorly."]}, "run_times": {"this_property": ["r²SCAN single point with electric field gradients (46 atoms, 80 k-points): 17 s on 16 vCPUs (AMD EPYC).", "r²SCAN single point (46 atoms, 80 k-points): 27 s on 16 vCPUs (AMD EPYC).", "Together these used 12 vCPU-minutes."]}}